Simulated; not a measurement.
{"step": "Ta(CH3)2Cl* → Ta(CH3)Cl* + CH3*", "face": "TaSi₂(10-12)", "about": "Part of a network of reactions for the thermal atomic layer deposition of TaSi2 on itself. The slab was cut from the crystal at rev-vdW-DF2's lattice (a = 4.800, c = 6.586 Å), and is 7.6 Å thick, with its lowest 52% of atoms held and Si outermost. In rev-vdW-DF2 it had the lowest surface energy of 24 endings of 6 low-index faces that aren't polar, each in its smallest cell, at chemical potentials midway between those of the film's equilibria with its two neighbouring solids. In rev-vdW-DF2's tests of this slab with Cl, CO and an adatom, a finer k-mesh than the energies' moved an energy of adsorption by up to 0.009 eV (0.6%), a wider cell (where the site was the same) by 0.01 eV (0.7%), and more held layers by 0.06 eV (3.8%), where the percentages are of those energies' mean size.", "method": "Plane-wave PAW DFT in our DFT code. rev-vdW-DF2 made the structures and vibrations, from starts that learned potentials proposed, and r²SCAN+rVV10, optB88-vdW and RPBE are single points on those structures. optB88-vdW is close kin to rev-vdW-DF2, so their agreement shows little, and RPBE has no dispersion, so it binds large fragments too weakly. A star marks what is adsorbed. Each fragment is alone in its cell on a clean face, where a film that grows is crowded and rough. Energies are electronic, with no zero-point energy unless they say so. The slab is Ta27Si60, with its lowest 45 atoms held, in a cell of 1.53 nm² by 25 Å, with a dipole correction. Its k-mesh is 2×2 shifted for structures and 3×3 shifted for energies, which are extrapolated from a Gaussian smearing of 0.2 eV. Each energy had a search for lower electronic states. rev-vdW-DF2's also tested for a magnet, and the other methods have spin only where it found one. Wavenumbers are with the slab held still, so by the reduced mass the stretch of a bond to one of its atoms is too low, by up to about half where that atom is much the lighter. Reactants and products are each at their lowest found, and apart, from runs that aren't among those timed here. Atoms count as bonded within 1.22 times the sum of their covalent radii plus 0.1 Å, and hollows of different stacking aren't told apart.", "search": "The learned potential PET-MAD began 18 scans and 40 guesses with the bonds half made, and refined the lowest, which it also tried at 24 other places. Another learned potential climbed from 32 copies of the lowest tops. DFT tried 2 of the lowest paths, and a lower one may exist. Moves between sites and conformers are taken to be faster than the step. One calculator jumped between all these structures, which is the likely cause of any warning on its trajectory's energy.", "known_errors": ["Against 15 barriers of small molecules on Ru, Rh, Ir and NiAl, derived from measurements (three are those of functionals that match molecular beams, one of them RPBE), the mean absolute error was 0.41 eV (46% of the mean size) in rev-vdW-DF2, 0.50 (55%) in r²SCAN+rVV10, 0.35 (39%) in optB88-vdW and 0.16 (18%) in RPBE. On average rev-vdW-DF2 put the 7 from the gas 0.56 eV (77%) too low, the 5 splittings on the surface 0.29 eV (31%) too low and the 3 recombinations 0.28 eV (22%) too high. In rev-vdW-DF2, 29 differences between them of over 0.2 eV (0.87 on average) were 58% off, and 86% had the right sign. So rev-vdW-DF2 missed our pass mark (0.2 eV and 25%, with differences under 50% off and 85% right in sign). RPBE met it. Trends between faces are barely tested. No measured case had a halogen, a precursor or a large ligand, or was on Mo or a silicide.", "In all 26 whole reactions that were checked against tabulated enthalpies (of metal halides, carbonyls and RuO₄), all four methods put the way from the gaseous precursor to the film too far uphill, by a mean 1.6 to 1.9 eV a molecule (47% to 57% of the mean size). Their spread doesn't show this error, and how it's shared among the steps is unknown.", "A random 162 steps were searched again on PET-MAD alone, about three times as hard and from another seed. In rev-vdW-DF2 its top was over 0.1 eV lower (about 14% of a typical barrier) in 24, and that much higher in 11. Only 10 of the lower ones were converged saddles that lead to the products, and those were at most 0.5 eV lower.", "As a test of the program alone, VASP made r²SCAN+rVV10 single points on the same structures for 1099 steps of smaller fragments without spin. Its barriers differed from our DFT code's by a mean 0.004 eV (0.6% of their mean size), and by at most 0.03."], "outcome": "The top is a saddle that was converged on DFT's forces, with a negative curvature along its mode. DFT relaxations from its two sides gave the structures before and after it. Those could stop at 0.05 eV/Å, so either may be a shelf and no true minimum.", "top_above_the_reactants_eV": {"rev-vdW-DF2": 0.54, "r²SCAN+rVV10": 0.79, "optB88-vdW": 0.57, "RPBE": 0.45, "range": "0.34 eV, 58% of their mean size (0.25 eV without RPBE)"}, "reaction_energy_eV": {"rev-vdW-DF2": -0.63, "r²SCAN+rVV10": -0.64, "optB88-vdW": -0.56, "RPBE": -0.69, "range": "0.13 eV, 21% of their mean size (0.08 eV without RPBE)", "signs": "agree"}, "rates": {"about": "By transition-state theory, at kT/h over the highest in free energy of the top and the two sides, with no tunnelling, diffusion or count of equivalent paths. Where two fragments meet, a constant is per site, and is to be multiplied by both coverages. The adsorbate's atoms vibrate harmonically on a rigid slab, with imaginary modes and those under 50 cm⁻¹ raised to that, which understates the entropy of what is loosely bound.", "°C": [200, 300, 400], "forward": {"rev-vdW-DF2_zero_point_change_to_the_top_eV": -0.02, "rev-vdW-DF2_prefactor_over_the_top_at_300_°C_per_s": "5.9e+12", "log10_rate_constant_per_s": {"rev-vdW-DF2": [7.2, 8.2, 8.9], "r²SCAN+rVV10": [4.6, 6.0, 7.0], "optB88-vdW": [6.8, 7.9, 8.6], "RPBE": [8.1, 8.9, 9.5], "range": [3.5, 2.9, 2.5], "range_without_RPBE": [2.6, 2.2, 1.9]}}, "backward": {"rev-vdW-DF2_zero_point_change_to_the_top_eV": -0.03, "rev-vdW-DF2_prefactor_over_the_top_at_300_°C_per_s": "6.3e+12", "log10_rate_constant_per_s": {"rev-vdW-DF2": [0.6, 2.8, 4.3], "r²SCAN+rVV10": [-2.1, 0.5, 2.4], "optB88-vdW": [1.0, 3.1, 4.6], "RPBE": [0.9, 3.1, 4.5], "range": [3.1, 2.6, 2.2], "range_without_RPBE": [3.1, 2.6, 2.2]}}}, "in_rev-vdW-DF2": {"apart": {"Ta(CH3)2Cl*": "Ta to 4 Si and 2 Ta; C to 1 Ta; H to 1 Ta; Cl to 1 Ta", "Ta(CH3)Cl*": "Ta to 4 Si and 2 Ta; C to 1 Ta; H to 1 Ta", "CH3*": "C to 1 Si and 1 Ta; H to 1 Ta"}, "along_the_path": {"before": {"eV_against_the_top_on_the_structures_mesh": -0.45, "parting_Ta1–C2_Å": 2.23, "bonded": "Ta to 4 Si and 2 Ta; C to 1 Ta (×2); H to 1 Ta (×2)"}, "top": {"eV_against_the_top_on_the_structures_mesh": 0.0, "parting_Ta1–C2_Å": 3.7, "bonded": "Ta to 5 Si and 2 Ta; C to 1 Ta (×2); H to 1 Ta"}, "after": {"eV_against_the_top_on_the_structures_mesh": -0.94, "parting_Ta1–C2_Å": 6.41, "bonded": "Ta to 5 Si and 2 Ta; C to 1 Si and 1 Ta; H to 1 Ta (×2); C to 1 Ta"}}, "at_the_top": {"bonds_to_the_slab_Å": {"Ta1–Si(s)": [2.58, 2.62, 2.7, 2.74, 2.94], "Ta1–Ta(s)": [2.98, 3.36], "C2–Ta(s)": [2.35], "C6–Ta(s)": [2.58], "H8–Ta(s)": [2.21]}, "own_bonds_Å": {"Ta1–C6": 2.25, "Ta1–Cl10": 2.34}, "bader_charge_e": -0.15, "bader_charges_e": {"Ta1": 1.35, "C2": -0.44, "C6": -0.51, "Cl10": -0.58}, "work_function_eV": {"clean": 4.94, "with_it": 4.89}, "d_band_centre_of_the_bonded_atoms_when_clean_eV": 0.62, "largest_move_of_a_slab_atom_Å": 0.29, "wavenumbers_cm-1": "38i 65 77 100 114 118 136 179 210 271 312 340 363 433 595 598 635 652 1173 1239 1304 1370 1384 1399 2600 2865 2910 2939 2989 2989", "structure_Å": "Ta1 0.00 0.00 0.97; C2 1.02 3.49 1.67; H3 1.06 2.55 2.25; H4 0.13 4.05 2.00; H5 1.90 4.06 2.03; C6 -2.00 -0.47 1.89; H7 -1.83 -1.35 2.53; H8 -3.03 -0.65 1.47; H9 -2.15 0.43 2.51; Cl10 1.02 -0.21 3.06; Si(s) -0.01 0.28 -1.60; Ta(s) -2.42 -0.65 -0.65; Ta(s) 0.78 2.88 -0.58; Si(s) 1.78 -1.32 -0.63; Si(s) -0.56 -2.44 -0.03; Si(s) 2.55 1.08 -0.03; Si(s) -1.62 1.83 0.04"}}, "doubts": ["Some of these results are doubtful; see the notes after them."], "notes_on_the_results": {"doubts": ["Ta(CH3)2Cl* moves distant atoms of the slab by up to 0.92 Å, so its energy may include a change of the face itself."]}, "run_times": ["a search for a fragment's poses with the learned potential PET-MAD (97 atoms): 646 s on 16 vCPUs (Intel Xeon).", "a search for a step's saddles with the learned potential PET-MAD (97 atoms): 1,165 s on 16 vCPUs (AMD EPYC).", "rev-vdW-DF2 search for a saddle and its ends in our DFT code, with the learned potential PET-MAD choosing the steps, 2 runs (97 atoms): 741 to 1,766 s each on 16 vCPUs (AMD EPYC).", "rev-vdW-DF2 relaxation of a slab in our DFT code (87 atoms): 36 s on 16 vCPUs (AMD EPYC).", "rev-vdW-DF2 single point on a slab in our DFT code, with a search for lower electronic states, 3 runs (87 to 97 atoms): 24 to 328 s each on 16 vCPUs (AMD EPYC).", "r²SCAN+rVV10 single point on a slab in our DFT code, with a search for lower electronic states, 2 runs (87 to 97 atoms): 135 to 296 s each on 16 vCPUs (AMD EPYC).", "optB88-vdW single point on a slab in our DFT code, with a search for lower electronic states, 2 runs (87 to 97 atoms): 43 to 117 s each on 16 vCPUs (AMD EPYC, Intel Xeon).", "RPBE single point on a slab in our DFT code, with a search for lower electronic states, 2 runs (87 to 97 atoms): 48 to 61 s each on 16 vCPUs (AMD EPYC).", "searches for saddles and their ends with a learned potential, and not DFT (97 atoms): 42 s on one shared H100.", "rev-vdW-DF2 force constants of an adsorbate by finite differences in our DFT code, 2 runs (97 atoms): 894 to 974 s each on 16 vCPUs (Intel Xeon)."]}